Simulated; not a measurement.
{"formula": "V12WGe3", "space_group": "Pmmm", "property": "electric field gradients and quadrupole couplings", "method": {"name": "r²SCAN", "program": "dft", "known_error": "In our tests on 74 crystals, 83 quadrupole couplings of various elements lay typically 10% from the measured ones, and within 25% four times in five, though small ones can be far off."}, "notes": ["The gradients are for atoms at rest. Vzz is the tensor's principal value of largest size. A coupling is the size of eQVzz/h, for the isotope's tabulated quadrupole moment Q (Stone, IAEA, INDC(NDS)-0833, 2021). A site's number counts its element's sites in the structure's order.", "Spin–orbit coupling is left out, which can move the gradients at and beside W. In our tests it moved some heavy elements' by next to nothing, and Bi's in Bi₂Se₃ by over half.", "We haven't compared a gradient at W with measurement, so the known error doesn't cover it."], "caution": "Some of these results are doubtful; see the notes after them.", "structure": {"cell": {"a": 4.747, "b": 4.777, "c": 9.505}, "sites": [["V", "2i", 0.2525, 0, 0], ["V", "2j", 0.2553, 0, 0.5], ["V", "2r", 0, 0.5, 0.1239], ["V", "2r", 0, 0.5, 0.3742], ["V", "4v", 0.5, 0.2538, 0.2514], ["W", "1f", 0.5, 0.5, 0], ["Ge", "1h", 0.5, 0.5, 0.5], ["Ge", "2q", 0, 0, 0.2515]], "relaxed_in": "r²SCAN", "starting_structure": "a guess, made by putting other elements into a known structure and scaling its cell"}, "values": {"sites": {"V1": {"Vzz_1e21_V_per_m2": -3.81, "asymmetry": 0.56, "Vzz_axis": "along b", "isotope": "51V", "quadrupole_coupling_size_MHz": 4.79, "highest_NQR_line_MHz": 0.993}, "V2": {"Vzz_1e21_V_per_m2": 2.15, "asymmetry": 0.02, "Vzz_axis": "along a (towards a neighbouring V)", "isotope": "51V", "quadrupole_coupling_size_MHz": 2.7, "highest_NQR_line_MHz": 0.578}, "V3": {"Vzz_1e21_V_per_m2": -4.3, "asymmetry": 0.31, "Vzz_axis": "along a", "isotope": "51V", "quadrupole_coupling_size_MHz": 5.4, "highest_NQR_line_MHz": 1.15}, "V4": {"Vzz_1e21_V_per_m2": -0.93, "asymmetry": 0.55, "Vzz_axis": "along a", "isotope": "51V", "quadrupole_coupling_size_MHz": 1.17, "highest_NQR_line_MHz": 0.243}, "V5": {"Vzz_1e21_V_per_m2": -2.34, "asymmetry": 0.23, "Vzz_axis": "at 82° to its shortest bond (to V)", "isotope": "51V", "quadrupole_coupling_size_MHz": 2.95, "highest_NQR_line_MHz": 0.628}, "W": {"Vzz_1e21_V_per_m2": -7.18, "asymmetry": 0.43}, "Ge1": {"Vzz_1e21_V_per_m2": -0.65, "asymmetry": 0.34, "isotope": "73Ge", "quadrupole_coupling_size_MHz": 3.09, "highest_NQR_line_MHz": 0.51}, "Ge2": {"Vzz_1e21_V_per_m2": 0.34, "asymmetry": 0.37, "isotope": "73Ge", "quadrupole_coupling_size_MHz": 1.63, "highest_NQR_line_MHz": 0.269}}}, "ground_state": {"method": "r²SCAN", "program": "dft", "energy_above_hull_meV_per_atom": 10, "magnetic_order": "none"}, "notes_on_the_results": {"notes": ["By Löwdin's projections, V1's d orbitals hold 4.02 electrons, and dxy + dx²−y² − (dxz + dyz)/2 − dz² is +0.02, with z along the axis of Vzz; V3's d orbitals hold 4.03 electrons, and dxy + dx²−y² − (dxz + dyz)/2 − dz² is +0.02, with z along the axis of Vzz; V5's d orbitals hold 4.04 electrons, and dxy + dx²−y² − (dxz + dyz)/2 − dz² is +0.01, with z along the axis of Vzz. These counts move charge from anions to cations, so they compare only between sites with like neighbours, and to about 0.03 electron. A positive imbalance makes Vzz more positive, but uneven p orbitals, which aren't counted, often outweigh it.", "At W, Ge1 and Ge2, a coarser mesh of k-points may change the gradient by up to a quarter, or by 0.04 × 10²¹ V/m² where it is small."]}, "run_times": {"this_property": ["r²SCAN single point with electric field gradients, 2 runs (16 atoms): 14 s (448 k-points) and 37 s (900 k-points) on 16 vCPUs.", "r²SCAN single point (16 atoms, 448 k-points): 35 s on 16 vCPUs (Intel Xeon).", "Together these used 23 vCPU-minutes."]}}